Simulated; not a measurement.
{"formula": "Sr2LaCu2GaO7", "space_group": "Ima2", "property": "band gap", "method": {"name": "HSE06, without phonons or spin–orbit coupling", "program": "dft", "known_error": "In our tests on nine magnetic oxides of copper, HSE06's gap was always wider than the measured one, by 1.4 eV on average."}, "notes": ["Excitations within a partly filled d shell can absorb light far below this gap.", "Coordinates of k are in the reciprocal axes of the conventional cell.", "The remaining notes are on the crystal's structure and ground state.", "r²SCAN can choose the wrong magnetic order, or give one to a crystal that really has none."], "values": {"band_gap_eV": 2.66, "gap_type": "indirect", "valence_top_at": "zone-boundary point k = (0.5, 0.5, 0)", "conduction_bottom_at": "zone-boundary point k = (0, 0.5, 0.5)", "least_direct_gap_eV": 3.15, "least_direct_gap_at": "zone-boundary point k = (0, 0.5, 0.5)", "sizes_of_the_largest_moments_within_atomic_spheres_μB": {"Cu": 0.68}}, "structure": {"cell": {"a": 23.091, "b": 5.568, "c": 5.45}, "sites": [["Sr", "8c", 0.1532, 0.0179, 0], ["La", "4a", 0, 0, 0.0038], ["Cu", "8c", 0.078, 0.5012, 0.0041], ["Ga", "4b", 0.25, 0.5707, 0.9656], ["O", "4b", 0.25, 0.6263, 0.6219], ["O", "8c", 0.0679, 0.2481, 0.2528], ["O", "8c", 0.071, 0.7502, 0.7547], ["O", "8c", 0.1777, 0.0481, 0.5291]], "relaxed_in": "r²SCAN", "starting_structure": "a calculated one from the Materials Project"}, "ground_state": {"method": "r²SCAN", "program": "dft", "energy_above_hull_meV_per_atom": 0, "band_gap_eV": 0.42, "magnetic_order": "antiferromagnetic"}, "run_times": {"this_property": ["HSE06 single point with band energies (26 atoms, 25 k-points, bands at 5 k-points, spin-polarised): 2.6 min on 16 vCPUs (AMD EPYC)."]}}